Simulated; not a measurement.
{"formula": "AgCN", "space_group": "R3m", "property": "dielectric response", "method": {"name": "r²SCAN perturbation theory for the field, and r²SCAN+rVV10 finite displacements for the vibrations, at 0 K", "program": "dft", "known_error": "In our tests against measurements, in r²SCAN, electronic permittivities under 5, in transition metals' compounds, were typically 10% off (4 crystals), and static ones under 20 were 4% off (85, mostly measured at room temperature)."}, "notes": ["The indices and the reflectance, at normal incidence, hold well below the gap and above the vibrations, and the polarisability is by Clausius and Mossotti's relation. A single permittivity is a mean over directions, and the single index and the reflectance follow from the mean electronic permittivity. The principal indices are listed lowest first, and the birefringence is their spread.", "Tensors have x along a and y in the plane of a and b, and a Born tensor is that of the atom at its site's listed position, with a row for each direction of the field.", "The listed frequencies are harmonic, at Γ and transverse, with each degenerate set given once. Stability away from Γ wasn't calculated.", "The remaining notes are on the crystal's structure and ground state.", "The gap in r²SCAN+rVV10 is typically 20 to 30% too narrow, by our tests."], "caution": "Some of these results are doubtful; see the notes after them.", "values": {"static_permittivity": 6.09, "electronic_permittivity": 3.61, "ionic_permittivity": 2.48, "refractive_index": 1.9, "principal_refractive_indices": [1.767, 1.767, 2.138], "birefringence": 0.37, "reflectance_below_the_gap": 0.096, "electronic_polarisability_Å3_per_formula_unit": 5.57, "static_permittivity_tensor": [[6.81, 0, 0], [0, 6.81, 0], [0, 0, 4.63]], "electronic_permittivity_tensor": [[3.12, 0, 0], [0, 3.12, 0], [0, 0, 4.57]], "born_charges_e": [{"site": "Ag", "mean": 0.8, "tensor": [[1.05, 0, 0], [0, 1.05, 0], [0, 0, 0.3]]}, {"site": "C", "mean": 0.07, "tensor": [[-0.41, 0, 0], [0, -0.41, 0], [0, 0, 1.03]]}, {"site": "N", "mean": -0.87, "tensor": [[-0.64, 0, 0], [0, -0.64, 0], [0, 0, -1.33]]}], "infrared_active_frequencies_cm-1": [119, 286, 508, 2211], "permittivity_that_each_adds": [2.46, 0.0, 0.01, 0.01], "other_optical_frequencies_cm-1": [], "highest_polar_longitudinal_frequency_cm-1": 2221}, "measured": ["Measured: highest zone-centre phonon 2164 cm⁻¹ (powder, infrared spectroscopy).", "Measured: refractive index 1.685 (at 589 nm, least principal value).", "Measured: refractive index 1.94 (trigonal, at 589 nm, along c).", "Measured: static permittivity 5.6 (293 K).", "Measured: static permittivity 5.6 (293 K, at 10 kHz)."], "structure": {"cell": {"a": 5.757, "c": 5.248}, "sites": [["Ag", "3a", 0, 0, 0], ["C", "3a", 0, 0, 0.3851], ["N", "3a", 0, 0, 0.6063]], "relaxed_in": "r²SCAN+rVV10", "starting_structure": "a calculated one from the Materials Project"}, "ground_state": {"method": "r²SCAN+rVV10", "program": "dft", "energy_above_hull_meV_per_atom": 507, "magnetic_order": "none"}, "notes_on_the_results": {"notes": ["Of the 2.48 that the ions add to the mean permittivity, 2.46 comes from the vibration at 119 cm⁻¹ (kinetic energy 56% N, 25% C and 19% Ag). The polar vibrations' mean frequency, weighted by what each adds and taken over inverse squares, is 119 cm⁻¹.", "The lowest optical vibration's kinetic energy is 56% N, 25% C and 19% Ag, and the highest one's 54% C and 46% N.", "In this method a strain lowers the structure's energy, so it is mechanically unstable, and these values are for it undistorted."]}, "run_times": {"this_property": ["r²SCAN+rVV10 finite-difference Γ-point phonons with their ground state (3 atoms, 6×6×6 k-mesh): 14 s on 4 vCPUs (AMD EPYC).", "r²SCAN DFPT permittivity and Born charges with their ground state (3 atoms, 6×6×6 k-mesh, further k-points of its own for the field's response): 5 s on 4 vCPUs (AMD EPYC).", "Together these used 76 vCPU-seconds."]}}